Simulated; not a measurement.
{"formula": "CuAmOS", "space_group": "P4/nmm", "property": "relaxed structure and formation energy", "method": {"name": "r²SCAN", "program": "dft", "known_error": "On compounds of Pa to Cm in our tests, with or without rVV10, it missed over 50 measured formation enthalpies by 0.07 to 0.08 eV per atom and 147 volumes by 2.2% on average."}, "notes": ["DFT took every step of the relaxation. No distortion of lower symmetry was looked for, except any that an order of spins or orbitals brings, so the crystal may be unstable against one.", "The values with spin–orbit coupling rest on a further run, with no atom moved and the spins started along c. All the others leave it out. With Pa to Cm we haven't tested the coupling's effect on the formation energy against measurement, and it can differ much between functionals and between programs.", "The hull is built from a list of measured and predicted phases of these elements, in the same method. Most of those were relaxed by a learned potential and then loosely by DFT, which in a few left the potential's cell as it was.", "In our tests the cohesive energies of 22 transition metals missed by 0.4 eV per atom on average, and a compound carries its elements' errors in proportion.", "In our tests the cohesive energies of Th to Cm missed by up to 1 eV per atom.", "The density takes Am's mass number as 243.", "The states at the Fermi level are averaged over about 0.1 eV.", "Our list of phases has no other structure of this formula, so none was compared.", "Nearly all the compounds of Am from which the hull is built are copies of like elements' compounds, so a missing competing phase is likelier than usual.", "A partly filled 5f shell has several states in r²SCAN, and a calculation can end in one that is up to 0.1 eV per atom above the lowest, with another gap and another ranking of the magnetic orders. In our tests against measurement, r²SCAN bound trivalent americium too weakly, by about 0.8 eV for each Am atom, and tetravalent by 0.4. So it can make americium divalent where it really isn't.", "The moments on americium are the spins alone, without the orbital moment. In trivalent americium, the usual kind, the orbital moment cancels the spin, so americium may really have no moment.", "Americium has no stable isotope, so this crystal is radioactive.", "r²SCAN puts the filled 5f levels of americium too high and the empty ones too low, which can close a gap, and then makes its magnetic order unreliable.", "r²SCAN can give a metal moments that are too large, or that the real one lacks, and can choose the wrong order."], "caution": "Some of these results are doubtful; see the notes after them.", "structure": {"origin_choice": 2, "cell": {"a": 3.868, "c": 8.476}, "sites": [["Cu", "2a", 0.75, 0.25, 0], ["Am", "2c", 0.25, 0.25, 0.3519], ["O", "2b", 0.75, 0.25, 0.5], ["S", "2c", 0.25, 0.25, 0.8349]], "relaxed_in": "r²SCAN", "before_relaxation": {"source": "a guess, made by putting other elements into another crystal's structure, with its cell estimated from like compounds, by learned potentials and a fit to DFT's volumes", "space_group": "P4/nmm", "origin_choice": 2, "cell": {"a": 3.894, "c": 8.349}, "sites": [["Cu", "2a", 0.75, 0.25, 0], ["Am", "2c", 0.25, 0.25, 0.3572], ["O", "2b", 0.75, 0.25, 0.5], ["S", "2c", 0.25, 0.25, 0.8303]]}}, "values": {"formation_energy_eV_per_atom": -1.915, "energy_above_hull_meV_per_atom": 2, "cohesive_energy_eV_per_atom": 4.91, "band_gap_eV": 0.0, "states_at_fermi_level_per_eV_per_atom": 0.41, "unenhanced_sommerfeld_coefficient_mJ_per_K2_per_mol_of_atoms": 0.98, "density_g_per_cm3": 9.29, "volume_Å3_per_atom": 15.85, "magnetic_order": "ferromagnetic", "kind_of_order_is_decided_in_this_method": true, "net_moment_μB_per_formula_unit": 6.0, "formation_energy_with_spin_orbit_eV_per_atom": -1.959, "band_gap_with_spin_orbit_eV": 0.0, "states_at_fermi_level_with_spin_orbit_per_eV_per_atom": 0.63, "dimensions_of_bonding": 3, "is_polar": false, "nearest_neighbours_Å": {"Am–O": 2.31, "Cu–S": 2.39}, "neighbours": {"Cu": "4 S at 2.39 Å and 4 Cu at 2.73 Å [CuS₄ tetrahedron]", "Am": "4 O at 2.31 Å and 4 S at 3.16 Å", "O": "4 Am at 2.31 Å", "S": "4 Cu at 2.39 Å and 4 Am at 3.16 Å"}, "shortest_distances_of_other_pairs_Å": {"Cu–Am": 3.55, "Am–Am": 3.71}, "lowest_mixture_of_other_formulas": [{"formula": "Am2O2S", "space_group": "P-3m1", "share_of_atoms": 0.625, "formation_energy_eV_per_atom": -2.934, "structure_is_by_analogy": true}, {"formula": "Cu3S2", "space_group": "P-42_1m", "share_of_atoms": 0.312, "formation_energy_eV_per_atom": -0.267, "structure_is_by_analogy": true}, {"formula": "Cu", "share_of_atoms": 0.062}], "energy_above_that_mixture_meV_per_atom": 2}, "notes_on_the_results": {"notes": ["Through its 4 S, Cu shares edges with 4 Cu and 4 Am, and corners with 4 Cu (Cu–S–Cu 108°) and 8 Am. Through its 4 O and 4 S, Am shares faces with 4 Am, edges with 4 Cu and 4 Am, and corners with 8 Cu and 4 Am.", "The formation energy is relative to fcc Cu, distorted double hcp Am (antiferromagnetic in r²SCAN, unlike the real metal), O₂ molecules and orthorhombic S₈.", "The relaxed crystal is itself among the listed phases, one built by analogy with a form of LaCuOS.", "Spin–orbit coupling's change in the states at the Fermi level is so large that it may come from a sharp peak in the density of states, and is then unreliable."]}, "run_times": {"relaxation_and_ground_state": ["r²SCAN single point, 8 runs (8 atoms, spin-polarised): from 13 s (64 k-points) to 1.9 min (648 k-points) on 4 vCPUs (Intel Xeon), summing to 8.1 min.", "r²SCAN single point, 6 runs (spin-polarised): from 7 s (16 atoms, 150 k-points, light settings) to 1.7 min (32 atoms, 108 k-points, light settings) on 16 vCPUs, summing to 3.9 min.", "r²SCAN relaxation (8 atoms, 294 k-points, spin-polarised, 7 steps): 79 s on 16 vCPUs (Intel Xeon).", "r²SCAN single point with band energies (8 atoms, 648 k-points, bands at 178 k-points, spin-polarised): 22 s on 16 vCPUs (AMD EPYC).", "r²SCAN single point with band energies (8 atoms, 648 k-points, bands at 11 k-points, spin-polarised): 2.3 min on 4 vCPUs (Intel Xeon).", "r²SCAN single point with density of states (8 atoms, 144 k-points, 1,152-point k-mesh for the density of states, spin-polarised): 26 s on 16 vCPUs (Intel Xeon).", "r²SCAN+SOC single point with density of states (8 atoms, 144 k-points, 1,152-point k-mesh for the density of states): 58 s on 16 vCPUs (AMD EPYC).", "Together these used 2.6 vCPU-hours."]}}